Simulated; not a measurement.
{"formula": "NbPtB", "space_group": "Cmcm", "property": "relaxed structure and formation energy", "method": {"name": "r²SCAN", "program": "dft", "known_error": "On alloys and other crystals with few anions or none in our tests, it missed measured formation enthalpies by 0.05 eV per atom and volumes by 1.5% on average. Its competing phases and elements may have used one too. Put on one zero, their energies agreed within 0.13 meV per atom in nine of ten, but about one magnetic run in fifty ended in another state."}, "notes": ["A learned potential took the relaxation's first steps, and DFT finished it. No distortion of lower symmetry was looked for, except any that an order of spins or orbitals brings, so the crystal may be unstable against one.", "The values with spin–orbit coupling rest on a further run, with no atom moved. All the others leave it out.", "The hull is built from a list of measured and predicted phases of these elements, in the same method. Most of those were relaxed by a learned potential and then loosely by DFT, which in a few left the potential's cell as it was.", "In our tests the cohesive energies of 22 transition metals missed by 0.4 eV per atom on average, and a compound carries its elements' errors in proportion.", "The states at the Fermi level are averaged over about 0.1 eV.", "The formation energy is relative to bcc Nb, fcc Pt and α-rhombohedral B.", "Our list of phases has no other structure of this formula, so none was compared."], "structure": {"cell": {"a": 3.45, "b": 14.003, "c": 3.147}, "sites": [["Nb", "4c", 0, 0.091, 0.25], ["Pt", "4c", 0, 0.3044, 0.25], ["B", "4c", 0, 0.4688, 0.25]], "relaxed_in": "r²SCAN", "before_relaxation": {"source": "a calculated one from the Alexandria database", "space_group": "Cmcm", "cell": {"a": 3.502, "b": 14.106, "c": 3.14}, "sites": [["Nb", "4c", 0, 0.0907, 0.25], ["Pt", "4c", 0, 0.3045, 0.25], ["B", "4c", 0, 0.4691, 0.25]]}}, "values": {"formation_energy_eV_per_atom": -0.768, "energy_above_hull_meV_per_atom": 8, "cohesive_energy_eV_per_atom": 6.87, "band_gap_eV": 0.0, "states_at_fermi_level_per_eV_per_atom": 0.37, "unenhanced_sommerfeld_coefficient_mJ_per_K2_per_mol_of_atoms": 0.88, "density_g_per_cm3": 13.05, "volume_Å3_per_atom": 12.67, "magnetic_order": "none", "formation_energy_with_spin_orbit_eV_per_atom": -0.759, "band_gap_with_spin_orbit_eV": 0.0, "states_at_fermi_level_with_spin_orbit_per_eV_per_atom": 0.4, "dimensions_of_bonding": 3, "is_polar": false, "nearest_neighbours_Å": {"B–B": 1.8, "Pt–B": 2.3, "Nb–B": 2.43}, "neighbours": {"Nb": "6 B (2 at 2.43 and 4 at 2.48 Å), 5 Pt (4 at 2.76 and 1 at 2.99 Å) and 6 Nb (2 at 2.99, 2 at 3.15 and 2 at 3.45 Å)", "Pt": "1 B at 2.30 Å, 5 Nb (4 at 2.76 and 1 at 2.99 Å) and 4 Pt at 2.79 Å", "B": "2 B at 1.80 Å (122° apart), 1 Pt at 2.30 Å and 6 Nb (2 at 2.43 and 4 at 2.48 Å)"}, "lowest_mixture_of_other_formulas": [{"formula": "Nb2B3", "space_group": "Cmcm", "share_of_atoms": 0.556, "formation_energy_eV_per_atom": -0.819, "structure_is_from": "the Materials Project"}, {"formula": "NbPt3", "space_group": "Pmmn", "share_of_atoms": 0.444, "formation_energy_eV_per_atom": -0.724, "structure_is_from": "the Materials Project"}], "energy_above_that_mixture_meV_per_atom": 8}, "notes_on_the_results": {"notes": ["The relaxed crystal is itself among the listed phases, one built by analogy.", "No lower state came from starting with parallel spins."]}, "run_times": {"relaxation_and_ground_state": ["The learned potential PET-MAD, first guess at the structure, which DFT may not use (6 atoms): 23 s on 4 vCPUs (AMD EPYC).", "r²SCAN single point, 5 runs (6 atoms): from 6 s (432 k-points, light settings) to 11 s (1,152 k-points) on 4 vCPUs (AMD EPYC), summing to 43 s.", "r²SCAN relaxation (6 atoms, 512 k-points, 6 steps): 15 s on 4 vCPUs (AMD EPYC).", "r²SCAN relaxation (6 atoms, 1,152 k-points, 4 steps): 10 s on 16 vCPUs (AMD EPYC).", "r²SCAN single point with band energies (6 atoms, 576 k-points, bands at 467 k-points): 9 s on 16 vCPUs (AMD EPYC).", "r²SCAN single point with density of states (6 atoms, 240 k-points, 1,920-point k-mesh for the density of states): 14 s on 4 vCPUs (AMD EPYC).", "r²SCAN+SOC single point with density of states (6 atoms, 240 k-points, 1,920-point k-mesh for the density of states): 15 s on 16 vCPUs (AMD EPYC).", "Together these used 15 vCPU-minutes."]}}